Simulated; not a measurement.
{"formula": "V5S8", "space_group": "P-1", "property": "magnetic moments under pressure", "method": {"name": "r²SCAN, from cells of slightly less and more volume with the shape and atoms relaxed, at 0 K", "program": "dft", "known_error": "In our tests of r²SCAN on three strongly magnetic metals, the net moment's fall with pressure was within 12% of the measured one in two of them, but three times too small in YFe₂, and in 29 crystals whose d ln m/d ln V was 1 or more, another meta-GGA found no magnetic order in half, and typically differed by a factor of two in the rest."}, "notes": ["r²SCAN can give V, Cr or Mn moments that are too large, or that the real metal lacks, and may then make it far too soft. In one test, on ten metals in which a third or more of the atoms were of those elements and had at least 1 μB, three bulk moduli were 24 to 43% below the measured ones, and the rest within 18%.", "The remaining notes are on the crystal's structure and ground state.", "Without a U, r²SCAN can turn an insulating sulfide or selenide with moments into a metal, as r²SCAN did GaV₄S₈ in our tests, though most such metals had no gap in HSE06 either.", "r²SCAN can give a metal moments that are too large, or that the real one lacks, and can choose the wrong order.", "r²SCAN's large moments on V made several metals' volumes over 5% too large in our tests."], "values": {"log_moment_slope_with_log_volume": 0.8, "hydrostatic_bulk_modulus_GPa": 64.1}, "structure": {"cell": {"a": 8.809, "b": 8.87, "c": 10.122, "alpha": 68.02, "beta": 67.74, "gamma": 82.59}, "sites": [["V", "1a", 0, 0, 0], ["V", "1c", 0, 0.5, 0], ["V", "1d", 0.5, 0, 0], ["V", "2i", -0.0156, 0.4867, 0.6972], ["V", "2i", 0.2421, 0.7427, 0.5019], ["V", "2i", 0.2566, 0.2385, 0.1546], ["V", "2i", 0.2592, 0.2487, 0.8406], ["V", "2i", 0.2676, 0.2341, 0.5021], ["V", "2i", 0.4987, 0.014, 0.3293], ["S", "2i", 0.0423, 0.2085, 0.082], ["S", "2i", 0.0522, 0.2064, 0.7513], ["S", "2i", 0.0524, 0.2217, 0.4067], ["S", "2i", 0.1953, 0.5271, 0.4321], ["S", "2i", 0.2134, 0.5362, 0.0777], ["S", "2i", 0.2081, 0.5386, 0.7514], ["S", "2i", 0.2923, 0.954, 0.5816], ["S", "2i", 0.2928, 0.9584, 0.9168], ["S", "2i", 0.291, 0.9557, 0.2506], ["S", "2i", 0.4544, 0.2889, 0.2507], ["S", "2i", 0.4631, 0.2835, 0.5878], ["S", "2i", 0.4627, 0.2876, 0.9202]], "relaxed_in": "r²SCAN", "starting_structure": "a guess, made by putting other elements into another crystal's structure, and relaxing or resizing it with learned potentials"}, "ground_state": {"method": "r²SCAN", "program": "dft", "energy_above_hull_meV_per_atom": 26, "magnetic_order": "ferrimagnetic"}, "notes_on_the_results": {"notes": ["With 2% less and more volume (steps of 0.02 in ln V), and the shape and atoms relaxed, in the same magnetic order, the pressure changes by +1.34 and −1.23 GPa, which is a bulk modulus of 64.1 GPa. Each 1% of volume changes a by 0.32%, b by 0.37% and c by 0.30%, and the angles too.", "The integral of the spin density's size, which is 0.74 μB per atom, changes by −1.65% when squeezed and by +1.53% when stretched, so d ln m/d ln V is 0.80. The net moment changes by −0.005 and +0.001 μB per formula unit.", "The remaining notes are on the crystal's structure and ground state.", "The crystal lies 26 meV per atom above another structure of this formula, in space group C2/m."]}, "run_times": {"this_property": ["r²SCAN relaxation in a fixed cell, 9 runs (39 atoms, 144 k-points, spin-polarised): from 3.0 min (3 steps) to 6.3 min (7 steps) on 16 vCPUs, summing to 44 min."]}}